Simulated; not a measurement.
{"formula": "AuTe2S", "space_group": "P-1", "property": "plasma frequency and Fermi velocity", "method": {"name": "r²SCAN+rVV10", "program": "The DFT code and BoltzTraP2 26.3.1", "known_error": "In our tests on 28 metals, its plasma frequencies missed the measured ones by 13% in the median and were mostly too high, most of all in the magnets Fe and FeSn, at 1.7 and 2.6 times the measured."}, "notes": ["BoltzTraP2 interpolated the bands from 1332 irreducible k-points. The sums over the Fermi surface are at 300 K, without spin–orbit coupling. The plasma frequency is Drude's, unscreened. All electrons are taken to have one mean free path λ, which isn't calculated. Correlations that make electrons heavier are left out."], "structure": {"cell": {"a": 4.105, "b": 6.654, "c": 8.613, "alpha": 106.85, "beta": 95.83, "gamma": 105.03}, "sites": [["Au", "2i", 0.1124, 0.2566, 0.0733], ["Te", "2i", 0.2982, 0.6941, 0.7063], ["Te", "2i", 0.516, 0.2215, 0.85], ["S", "2i", 0.1836, 0.2847, 0.6143]], "relaxed_in": "r²SCAN+rVV10", "starting_structure": "a calculated one from the Alexandria database"}, "values": {"plasma_frequency_eV": 3.0, "rms_fermi_velocity_1e5_m_per_s": 5.34, "resistivity_times_mean_free_path_1e-16_ohm_m2": 31.7, "lowest_plasma_frequency_eV": 1.82, "highest_plasma_frequency_eV": 4.46, "resistivity_times_mean_free_path_along_best_axis_1e-16_ohm_m2": 16.1, "resistivity_times_mean_free_path_along_worst_axis_1e-16_ohm_m2": 68.9}, "ground_state": {"method": "r²SCAN+rVV10", "program": "dft", "energy_above_hull_meV_per_atom": 121, "magnetic_order": "none"}, "notes_on_the_results": {"notes": ["The plasma frequency is 4.46 eV at 26° from [101], 1.97 at 11° from the normal to the ac plane and 1.82 at 17° from [10−1], with a root mean square of 3.00. On their own k-mesh, these sums have 0.32 states per eV and atom at the Fermi level.", "The resistivity times λ is 16.1 × 10⁻¹⁶ Ω m² at 26° from [101], 55.1 at 5° from the normal to the ac plane and 68.9 at 14° from [10−1], with a harmonic mean of 31.7."]}, "run_times": {"this_property": ["r²SCAN+rVV10 single point with band energies, 5 runs (8 atoms, 240 k-points): from 17 s (bands at 193 k-points) to 38 s (bands at 1,332 k-points) on 16 vCPUs (AMD EPYC), summing to 1.9 min.", "BoltzTraP2, band interpolation and Boltzmann transport, 3 runs (8 atoms, 4 bands): from 4 s (193 irreducible k-points) to 7 s (1,332 irreducible k-points) on 4 vCPUs (AMD EPYC), summing to 16 s.", "Together these used 31 vCPU-minutes."]}}